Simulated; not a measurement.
{"formula": "Ba4O3", "space_group": "P-43m", "property": "spin–orbit splittings at the band edges", "method": {"name": "r²SCAN with spin–orbit coupling", "program": "dft", "known_error": "In our tests on 11 semiconductors with no atom heavier than tellurium, r²SCAN's split-off energies were typically 5% under the measured ones (in Carrier and Wei, arXiv:cond-mat/0403409), while its gaps are usually too narrow, and its spin splittings have had only one test against measurement (Sakano et al., arXiv:1205.3005)."}, "notes": ["The bands, and so the gap, were made self-consistent with spin–orbit coupling, with no atom moved."], "caution": "The crystal's structure or ground state is in some doubt; see the notes after the results.", "structure": {"cell": {"a": 6.029}, "sites": [["Ba", "4e", 0.2673, 0.2673, 0.2673], ["O", "3c", 0, 0.5, 0.5]], "relaxed_in": "r²SCAN+rVV10", "starting_structure": "a calculated one from the Alexandria database"}, "values": {"r²SCAN_gap_without_the_coupling_eV": 0.33, "r²SCAN_gap_with_the_coupling_eV": 0.33, "valence_top_at": "M", "conduction_bottom_at": "X", "valence_spin_splitting_meV": 0, "valence_spin_splitting_coefficient_α_eV_Å": 0.06, "conduction_spin_splitting_meV": 0, "conduction_spin_splitting_coefficient_α_eV_Å": "under 0.05"}, "ground_state": {"method": "r²SCAN+rVV10", "program": "dft", "energy_above_hull_meV_per_atom": 123, "magnetic_order": "none"}, "notes_on_the_results": {"notes": ["Without the coupling, neither edge is a threefold level that lies clear of the other bands, so no split-off energy is given.", "Spins at the valence edge: the band's two branches lie within 1 meV of each other. Near M they part by 2αk, with a linear coefficient α of 0.06 eV Å across [0 0 1] and next to nothing along it. The spins turn the opposite way to k as k goes round the point, in Dresselhaus's pattern. Their component along any one axis makes up at most 50% of their squared length, with each direction of k weighted by its splitting squared. The points that are equivalent to it, or nearly, have other axes, and over them all the share is 33%. Rashba's pattern makes up 0% of the spins' squared length, with the same weights.", "Spins at the conduction edge: the band's two branches lie within 1 meV of each other. Near X they have no splitting that is linear in k, or one with a coefficient under 0.05 eV Å.", "The remaining notes are on the crystal's structure and ground state.", "Another structure of this formula, one from Alexandria in space group R-3m, lies 79 meV per atom below the crystal.", "In r²SCAN+rVV10, a gap as narrow as this crystal's is often half the real one, or less."]}, "run_times": {"this_property": ["r²SCAN single point, 2 runs (7 atoms): 7 s (54 k-points) and 9 s (256 k-points) on 4 vCPUs (AMD EPYC).", "r²SCAN single point with band energies, 3 runs (7 atoms, 5×5×5 k-mesh): from 8 s (bands at 10 k-points) to 16 s (bands at 28 k-points) on 4 vCPUs (AMD EPYC), summing to 38 s.", "r²SCAN+SOC single point with band energies (7 atoms, 5×5×5 k-mesh, with a search for the band edges over many further k-points): 14 s on 16 vCPUs (AMD EPYC).", "Together these used 7.3 vCPU-minutes."]}}